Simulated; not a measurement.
{"fragment": "Zr(CH2)(CH3)", "formula": "ZrC2H5", "face": "D0₂₃-ZrAl₃(110)", "about": "Part of a network of reactions for the thermal atomic layer deposition of ZrAl3 on itself. The slab was cut from the crystal at rev-vdW-DF2's lattice (a = 4.007, c = 17.296 Å), and is 8.6 Å thick, with its lowest 57% of atoms held and Al outermost. In rev-vdW-DF2 it had the lowest surface energy of 26 endings of 5 low-index faces that aren't polar, each in its smallest cell, at chemical potentials midway between those of the film's equilibria with its two neighbouring solids. In rev-vdW-DF2's tests of this slab with Cl, CO and an adatom, a finer k-mesh than the energies' moved an energy of adsorption by up to 0.03 eV (1.9%), a wider cell (where the site was the same) by 0.01 eV (0.7%), and more held layers by 0.05 eV (3.6%), where the percentages are of those energies' mean size. The film is taken to be this form of the crystal, though it may grow in another, or be amorphous.", "method": "Plane-wave PAW DFT. rev-vdW-DF2 made the structures and vibrations, from starts that learned potentials proposed, and r²SCAN+rVV10, optB88-vdW and RPBE are single points on those structures. optB88-vdW is close kin to rev-vdW-DF2, so their agreement shows little, and RPBE has no dispersion, so it binds large fragments too weakly. A star marks what is adsorbed. Each fragment is alone in its cell on a clean face, where a film that grows is crowded and rough. Energies are electronic, with no zero-point energy unless they say so. The slab is Al66Zr18, with its lowest 48 atoms held, in a cell of 1.47 nm² by 25 Å, with a dipole correction. Its k-mesh is 2×2 shifted for structures and 3×3 shifted for energies, which are extrapolated from a Gaussian smearing of 0.2 eV. Each energy had a search for lower electronic states. rev-vdW-DF2's also tested for a magnet, and the other methods have spin only where it found one. Free molecules and solids were relaxed in rev-vdW-DF2 too, in cells and meshes of their own, and each method has one cutoff for them and the slab. Atoms count as bonded within 1.22 times the sum of their covalent radii plus 0.1 Å, and hollows of different stacking aren't told apart. Wavenumbers are with the slab held still, so by the reduced mass the stretch of a bond to one of its atoms is too low, by up to about half where that atom is much the lighter.", "search": "The learned potential PET-MAD relaxed 112 starts, which were made by docking it at random sites. It then tried 64 changes to the lowest. Another learned potential relaxed 144 more starts. DFT relaxed 5 of the proposed structures.", "known_errors": ["Against 9 binding energies of H, O and small molecules on Ru, Rh and Ir, derived from measurements, the mean absolute error was 0.33 eV (29% of the mean size) in rev-vdW-DF2, 0.49 (43%) in r²SCAN+rVV10, 0.33 (29%) in optB88-vdW and 0.29 (25%) in RPBE. In rev-vdW-DF2, all of them were too strong. RPBE's error is mostly that of NH₃ and two alkanes, which it binds too weakly or not at all. In rev-vdW-DF2, 7 differences between them of over 0.2 eV (0.61 on average) were 25% off, and 100% had the right sign. So rev-vdW-DF2 missed our pass mark (0.2 eV and 25%, with differences under 50% off and 85% right in sign). Trends between faces are barely tested. No measured case had a halogen, a precursor or a large ligand, or was on Mo or a compound.", "In all 26 whole reactions that were checked against tabulated enthalpies (of metal halides, carbonyls and RuO₄), all four methods put the way from the gaseous precursor to the film too far uphill, by a mean 1.6 to 1.9 eV a molecule (47% to 57% of the mean size). Their spread doesn't show this error, and how it's shared among the steps is unknown.", "A random 75 early fragments were searched again, about three times as hard and from another seed. In rev-vdW-DF2 that found a state over 0.1 eV lower (3% of a mean formation energy) in 6 of them, by at most 0.8 eV. The larger ones among them had had about 50 to 65 starts on PET-MAD, where later ones have 112."], "formation_energy_eV": {"reaction": "Zr(solid) + 2 CH4(g) → Zr(CH2)(CH3)* + 1.5 H2(g)", "rev-vdW-DF2": 0.62, "r²SCAN+rVV10": 0.5, "optB88-vdW": 0.62, "RPBE": 1.22, "range": "0.72 eV, 97% of their mean size (0.12 eV without RPBE)", "signs": "agree"}, "in_rev-vdW-DF2": {"bonded": "Zr to 5 Al and 1 Zr; C to 2 Al; C to 1 Al", "bonds_to_the_slab_Å": {"Zr1–Al(s)": [2.64, 2.8, 2.82, 2.94, 2.98], "Zr1–Zr(s)": [3.6], "C2–Al(s)": [2.1, 2.12], "C5–Al(s)": [2.24]}, "own_bonds_Å": {"Zr1–C2": 2.26, "Zr1–H3": 2.28, "C2–H3": 1.12, "C2–H4": 1.1, "Zr1–C5": 2.33, "C5–H6": 1.1, "C5–H7": 1.12, "C5–H8": 1.11}, "bader_charge_e": -1.1, "bader_charges_e": {"Zr1": 1.04, "C2": -1.44, "H3": -0.04, "H4": 0.06, "C5": -0.72, "H6": 0.04, "H7": -0.03, "H8": -0.0}, "work_function_eV": {"clean": 4.21, "with_it": 3.73}, "d_band_centre_of_the_bonded_atoms_when_clean_eV": 1.24, "largest_move_of_a_slab_atom_Å": 0.46, "wavenumbers_cm-1": "101 118 146 180 216 305 311 335 362 483 508 530 560 577 714 1143 1339 1345 1387 2721 2739 2875 2973 2990", "poses_and_their_eV_above_it_on_the_structures_mesh": [["Zr to 5 Al and 1 Zr; C to 2 Al; C to 1 Al", 0.0], ["Zr to 5 Al and 2 Zr; C to 2 Al", 0.13], ["Zr to 5 Al and 1 Zr; C to 2 Al; C to 1 Al", 0.28], ["Zr to 5 Al; C to 1 Al (×2)", 0.38], ["Zr to 5 Al and 1 Zr; C to 2 Al and 1 Zr; C to 1 Al", 0.38]], "structure_Å": "Zr1 0.00 0.00 1.07; C2 -1.45 1.67 1.55; H3 -1.13 1.30 2.56; H4 -2.20 2.44 1.78; C5 0.47 -2.05 2.07; H6 0.89 -3.06 2.20; H7 1.19 -1.39 2.64; H8 -0.52 -2.06 2.57; Zr(s) -1.91 -1.78 -1.41; Al(s) 0.15 0.13 -1.57; Al(s) -2.59 0.58 0.13; Al(s) -0.35 2.77 0.13; Al(s) 0.69 -2.43 -0.13; Al(s) 2.65 -0.36 -0.24"}, "run_times": ["a search for a fragment's poses with the learned potential PET-MAD (92 atoms): 561 s on 16 vCPUs (AMD EPYC).", "relaxations with a learned potential, and not DFT (92 atoms): 28 s on one shared H100.", "rev-vdW-DF2 relaxation of a slab, 6 runs (84 to 92 atoms): 34 to 275 s each on 16 vCPUs (Intel Xeon).", "rev-vdW-DF2 single point on a slab, with a search for lower electronic states, 3 runs (84 to 92 atoms): 63 to 325 s each on 16 vCPUs (AMD EPYC, Intel Xeon).", "r²SCAN+rVV10 single point on a slab, with a search for lower electronic states, 2 runs (84 to 92 atoms): 99 to 233 s each on 16 vCPUs (AMD EPYC, Intel Xeon).", "optB88-vdW single point on a slab, with a search for lower electronic states, 2 runs (84 to 92 atoms): 56 to 63 s each on 16 vCPUs (AMD EPYC, Intel Xeon).", "RPBE single point on a slab, with a search for lower electronic states, 2 runs (84 to 92 atoms): 31 to 141 s each on 16 vCPUs (AMD EPYC, Intel Xeon).", "rev-vdW-DF2 force constants of an adsorbate by finite differences in the DFT code, 2 runs (92 atoms): 333 to 570 s each on 16 vCPUs (AMD EPYC)."]}